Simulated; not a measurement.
{"formula": "Ba2AuSe", "space_group": "Pmmn", "property": "relaxed structure and formation energy", "method": {"name": "r²SCAN+rVV10", "program": "dft"}, "notes": ["A learned potential took the relaxation's first steps, and DFT finished it. No distortion of lower symmetry was looked for, except any that an order of spins or orbitals brings, so the crystal may be unstable against one.", "The values with spin–orbit coupling rest on a further run, with no atom moved. All the others leave it out.", "The hull is built from a list of measured and predicted phases of these elements, in the same method. Most of those were relaxed by a learned potential and then loosely by DFT, which in a few left the potential's cell as it was.", "In our tests the cohesive energies of 22 transition metals missed by 0.4 eV per atom on average, and a compound carries its elements' errors in proportion.", "The states at the Fermi level are averaged over about 0.1 eV.", "A label such as Ba1 counts that element's sites, in the structure's order.", "The formation energy is relative to bcc Ba, fcc Au and trigonal Se.", "Our list of phases has no other structure of this formula, so none was compared."], "structure": {"origin_choice": 2, "cell": {"a": 4.603, "b": 6.621, "c": 9.485}, "sites": [["Ba", "2a", 0.25, 0.25, 0.1277], ["Ba", "2a", 0.25, 0.25, 0.6357], ["Au", "2b", 0.25, 0.75, 0.617], ["Se", "2b", 0.25, 0.75, 0.115]], "relaxed_in": "r²SCAN+rVV10", "before_relaxation": {"source": "a calculated one from the Open Quantum Materials Database", "space_group": "Pmn2_1", "cell": {"a": 4.705, "b": 9.487, "c": 6.689}, "sites": [["Ba", "2a", 0, 0.1252, 0], ["Ba", "2a", 0, 0.6353, 0.0114], ["Au", "2a", 0, 0.6187, 0.5131], ["Se", "2a", 0, 0.1161, 0.5003]]}}, "values": {"formation_energy_eV_per_atom": -1.476, "energy_above_hull_meV_per_atom": 100, "cohesive_energy_eV_per_atom": 4.22, "band_gap_eV": 0.0, "states_at_fermi_level_per_eV_per_atom": 0.51, "unenhanced_sommerfeld_coefficient_mJ_per_K2_per_mol_of_atoms": 1.2, "density_g_per_cm3": 6.33, "volume_Å3_per_atom": 36.13, "magnetic_order": "none", "formation_energy_with_spin_orbit_eV_per_atom": -1.466, "band_gap_with_spin_orbit_eV": 0.0, "states_at_fermi_level_with_spin_orbit_per_eV_per_atom": 0.52, "dimensions_of_bonding": 3, "is_polar": false, "nearest_neighbours_Å": {"Ba–Se": 3.26, "Ba–Au": 3.32}, "neighbours": {"Ba1": "4 Se (2 at 3.26 and 2 at 3.31 Å) and 2 Au at 3.34 Å [BaSe₄, with angles of 89, 90 and 176°]", "Ba2": "2 Se at 3.30 Å and 4 Au at 3.32 Å", "Au": "6 Ba (4 at 3.32 and 2 at 3.34 Å) [octahedron]", "Se": "6 Ba (2 at 3.26, 2 at 3.30 and 2 at 3.31 Å) [SeBa₆ octahedron]"}, "lowest_mixture_of_other_formulas": [{"formula": "BaAu", "space_group": "Pnma", "share_of_atoms": 0.5, "formation_energy_eV_per_atom": -0.756, "structure_is_from": "the Materials Project"}, {"formula": "BaSe", "space_group": "Fm-3m", "share_of_atoms": 0.5, "formation_energy_eV_per_atom": -2.395, "structure_is_from": "the Materials Project"}], "energy_above_that_mixture_meV_per_atom": 100}, "notes_on_the_results": {"notes": ["The crystal's relaxation began in space group Pmn2_1 with 8 atoms in the primitive cell, and ended within 0.03 Å of the higher symmetry of space group Pmmn.", "Through its 4 Se, Ba1 shares edges with 5 Ba, and corners with 10 Ba (Ba–Se–Ba 89 to 179°). Through its 2 Se, Ba2 shares an edge with 1 Ba, and corners with 8 Ba (Ba–Se–Ba 88 to 179°). That count leaves out Au.", "The relaxation ended with a net 0.08 μB in its cell of 8 atoms, which counts as only a trace, so the final run had no spin."], "on_the_method": {"known_error": "On compounds with a large volume per atom in our tests, it missed measured formation enthalpies by 0.06 eV per atom and volumes by 1.7% on average. Its competing phases and elements may have used any of our builds. Put on one zero, their energies agreed within 0.13 meV per atom in nine of ten, but about one magnetic run in fifty ended in another state."}}, "run_times": {"relaxation_and_ground_state": ["The learned potential PET-MAD, first guess at the structure, which DFT may not use (8 atoms): 13 s on 4 vCPUs (Intel Xeon).", "r²SCAN+rVV10 single point, 3 runs (8 atoms): from 11 s (108 k-points, light settings) to 16 s (108 k-points, spin-polarised, light settings) on 4 vCPUs (AMD EPYC), summing to 40 s.", "r²SCAN+rVV10 relaxation, 2 runs (8 atoms): 24 s (320 k-points, 5 steps) and 53 s (140 k-points, spin-polarised, 6 steps) on 16 vCPUs (Intel Xeon).", "r²SCAN+rVV10 single point with band energies (8 atoms, 144 k-points, bands at 162 k-points): 12 s on 16 vCPUs (Intel Xeon).", "r²SCAN+rVV10 single point with density of states (8 atoms, 105 k-points, 840-point k-mesh for the density of states): 10 s on 16 vCPUs (Intel Xeon).", "r²SCAN+rVV10+SOC single point with density of states (8 atoms, 105 k-points, 840-point k-mesh for the density of states): 35 s on 16 vCPUs (Intel Xeon).", "Together these used 39 vCPU-minutes."]}}